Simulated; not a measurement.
{"formula": "CaCeAg2Br8", "space_group": "P2/m", "property": "relaxed structure and formation energy", "method": {"name": "r²SCAN+rVV10", "program": "dft", "known_error": "On compounds with a large volume per atom in our tests, it missed measured formation enthalpies by 0.06 eV per atom and volumes by 1.7% on average. Its competing phases and elements may have used any of our builds. Put on one zero, their energies agreed within 0.13 meV per atom in nine of ten, but about one magnetic run in fifty ended in another state."}, "notes": ["A learned potential took the relaxation's first steps, and DFT finished it. No distortion of lower symmetry was looked for, except any that an order of spins or orbitals brings, so the crystal may be unstable against one.", "The hull is built from a list of measured and predicted phases of these elements, in the same method. Most of those were relaxed by a learned potential and then loosely by DFT, which in a few left the potential's cell as it was.", "In our tests the cohesive energies of 22 transition metals missed by 0.4 eV per atom on average, and a compound carries its elements' errors in proportion.", "A label such as Br1 counts that element's sites, in the structure's order.", "Our list of phases has no other structure of this formula, so none was compared.", "r²SCAN leaves the 4f electron of trivalent Ce at the Fermi level, which can make an insulator a metal. A partly filled 4f shell has several states in r²SCAN, and a calculation can end in one that is up to 0.1 eV per atom above the lowest.", "r²SCAN+rVV10 puts Cu's and Ag's filled d levels too high, so such a compound's gap is typically 1 to 2 eV too narrow, and can close."], "caution": "Some of these results are doubtful; see the notes after them.", "values": {"formation_energy_eV_per_atom": -1.421, "energy_above_hull_meV_per_atom": 37, "cohesive_energy_eV_per_atom": 3.48, "band_gap_eV": 0.31, "gap_is_direct": true, "least_direct_gap_eV": 0.31, "density_g_per_cm3": 4.68, "volume_Å3_per_atom": 30.64, "magnetic_order": "none", "dimensions_of_bonding": 3, "is_polar": false, "nearest_neighbours_Å": {"Ag–Br": 2.74, "Ce–Br": 2.79, "Ca–Br": 2.81}, "neighbours": {"Ag": "6 Br (2 at 2.74, 2 at 2.84 and 2 at 2.93 Å) [AgBr₆ octahedron, angles 81 to 97°]", "Ca": "6 Br (2 at 2.81 and 4 at 2.92 Å) [CaBr₆ octahedron, angles 83 to 97°]", "Ce": "6 Br (2 at 2.79 and 4 at 2.80 Å) [CeBr₆ octahedron]", "Br1": "2 Ag at 2.74 Å and 1 Ca at 2.81 Å", "Br2": "1 Ce at 2.79 Å and 2 Ag at 2.84 Å", "Br3": "1 Ce at 2.80 Å, 1 Ca at 2.92 Å and 1 Ag at 2.93 Å"}, "lowest_mixture_of_other_formulas": [{"formula": "Ag3Br4", "space_group": "C2/m", "share_of_atoms": 0.389, "formation_energy_eV_per_atom": -0.397, "structure_is_by_analogy": true}, {"formula": "CaBr2", "space_group": "R-3m", "share_of_atoms": 0.25, "formation_energy_eV_per_atom": -2.298, "structure_is_from": "Alexandria"}, {"formula": "CeBr3", "space_group": "P6_3/m", "share_of_atoms": 0.222, "formation_energy_eV_per_atom": -2.185, "structure_is_from": "the Materials Project"}, {"formula": "CeBr4", "space_group": "I4_1/a", "share_of_atoms": 0.139, "formation_energy_eV_per_atom": -1.754, "structure_is_by_analogy": true}], "energy_above_that_mixture_meV_per_atom": 37}, "structure": {"cell": {"a": 6.441, "b": 8.4, "c": 6.803, "beta": 92.86}, "sites": [["Ag", "2i", 0, 0.2418, 0], ["Ca", "1g", 0.5, 0, 0.5], ["Ce", "1h", 0.5, 0.5, 0.5], ["Br", "2m", 0.2431, 0, 0.1546], ["Br", "2n", 0.239, 0.5, 0.1598], ["Br", "4o", 0.2565, 0.2589, 0.6569]], "relaxed_in": "r²SCAN+rVV10", "before_relaxation": {"source": "a calculated one from the Alexandria database", "space_group": "P2/m", "cell": {"a": 6.731, "b": 8.481, "c": 7.053, "beta": 95.67}, "sites": [["Ag", "2i", 0, 0.243, 0], ["Ca", "1g", 0.5, 0, 0.5], ["Ce", "1h", 0.5, 0.5, 0.5], ["Br", "2m", 0.2319, 0, 0.1592], ["Br", "2n", 0.225, 0.5, 0.1671], ["Br", "4o", 0.2767, 0.2602, 0.6565]]}}, "notes_on_the_results": {"notes": ["With a gap as narrow as this crystal's, r²SCAN+rVV10 can put the wrong valley lowest, as it does in Ge.", "Through its 6 Br, Ag shares edges with 2 Ag, and corners with 4 Ca and 4 Ce. Through its 6 Br, Ca shares edges with 2 Ce, and corners with 8 Ag. Through its 6 Br, Ce shares edges with 2 Ca, and corners with 8 Ag.", "The formation energy is relative to fcc Ag, fcc Ca, fcc Ce and solid Br₂.", "The CaBr₂ in the mixture lies 7 meV per atom below a measured form, which is in space group Pnnm (COD 4031227).", "No lower state came from starting with parallel or opposed spins.", "The band gap is direct, at the zone-boundary point k = (0, 0, 0.5). The conduction bands are as low at the zone-boundary point k = (0.5, 0, 0), to within 0.01 eV. Here k is in the reciprocal axes of the conventional cell.", "Its Ce comes out tetravalent, with no moment, which is doubtful in a compound without N, O, F or Cl: in our tests Ce was trivalent in all 30 such compounds that had a gap and a measured structure, though most of their formulas ask for that. So the real crystal, if it exists, may have moments on Ce, and then a narrower gap or none, whatever the method's usual error."]}, "run_times": {"relaxation_and_ground_state": ["The learned potential PET-MAD, first guess at the structure, which DFT may not use (12 atoms): 13 s on 4 vCPUs (AMD EPYC).", "r²SCAN+rVV10 single point, 6 runs (12 atoms): from 14 s (36 k-points, light settings) to 49 s (36 k-points, spin-polarised, light settings) on 4 vCPUs (Intel Xeon), summing to 3.4 min.", "r²SCAN+rVV10 single point, 9 runs: from 11 s (12 atoms, 96 k-points) to 28 s (24 atoms, 16 k-points, spin-polarised, light settings) on 16 vCPUs (Intel Xeon), summing to 2.8 min.", "r²SCAN+rVV10 relaxation (12 atoms, 60 k-points, 5 steps): 8 s on 16 vCPUs (AMD EPYC).", "r²SCAN+rVV10 single point (12 atoms, 36 k-points, spin-polarised, light settings): 74 s on 16 vCPUs (Intel Xeon).", "r²SCAN+rVV10 single point with band energies, 2 runs (12 atoms, 72 k-points): 10 s (bands at 20 k-points) and 17 s (bands at 127 k-points) on 16 vCPUs (Intel Xeon).", "Together these used 88 vCPU-minutes."]}}